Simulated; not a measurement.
{"formula": "V3O2F6", "space_group": "P-1", "property": "relaxed structure and formation energy", "method": {"name": "r²SCAN+U (U = 1 eV on V)", "program": "dft", "known_error": "On oxides and halides with a U in our tests, it missed measured formation enthalpies by 0.03 eV per atom and volumes by 1% on average. Its competing phases and elements may have used any of our builds. Put on one zero, their energies agreed within 0.13 meV per atom in nine of ten, but about one magnetic run in fifty ended in another state."}, "notes": ["A learned potential took the relaxation's first steps, and DFT finished it. No distortion of lower symmetry was looked for, except any that an order of spins or orbitals brings, so the crystal may be unstable against one.", "The hull is built from a list of measured and predicted phases of these elements, in the same method. Most of those were relaxed by a learned potential and then loosely by DFT, which in a few left the potential's cell as it was.", "The energies of the metals with a U, and of O₂, F₂ and Cl₂, each have a shift that is fitted to measured formation enthalpies.", "In our tests on fluorides of Cr and Co, the method favoured the metal's higher valence by about 0.2 eV per metal atom, which bears on the energy above the hull.", "A label such as V1 counts that element's sites, in the structure's order.", "The formation energy is relative to V's fitted energy, O₂'s fitted energy and F₂'s fitted energy.", "Its gap is called direct or indirect in the zone of the magnetic cell, which is twice as large as the crystal's primitive cell and folds its bands.", "In our tests on five chlorides and bromides, the gap in r²SCAN with a U was up to 1.5 eV too narrow. We have tested no fluoride, whose gap may be several eV too narrow.", "r²SCAN+U can choose the wrong magnetic order, or give one to a crystal that really has none."], "caution": "Some of these results are doubtful; see the notes after them.", "structure": {"cell": {"a": 5.065, "b": 7.076, "c": 7.453, "alpha": 101.43, "beta": 91.79, "gamma": 90.63}, "sites": [["V", "2i", 0.2076, 0.3426, 0.18], ["V", "2i", 0.242, 0.3246, 0.687], ["V", "2i", 0.2751, 0.8338, 0.6761], ["O", "2i", 0.1077, 0.5753, 0.6996], ["O", "2i", 0.3529, 0.063, 0.673], ["F", "2i", 0.041, 0.093, 0.1891], ["F", "2i", 0.0881, 0.7857, 0.4402], ["F", "2i", 0.0909, 0.3232, 0.9272], ["F", "2i", 0.4049, 0.3143, 0.4325], ["F", "2i", 0.4231, 0.5706, 0.1912], ["F", "2i", 0.4807, 0.8115, 0.8922]], "relaxed_in": "r²SCAN+U (U = 1 eV on V)", "before_relaxation": {"source": "a calculated one from the Alexandria database", "space_group": "P-1", "cell": {"a": 5.191, "b": 7.193, "c": 7.647, "alpha": 101.29, "beta": 91.96, "gamma": 90.75}, "sites": [["V", "2i", 0.2057, 0.3409, 0.1786], ["V", "2i", 0.2443, 0.3236, 0.6858], ["V", "2i", 0.2733, 0.829, 0.6741], ["O", "2i", 0.1095, 0.5782, 0.6989], ["O", "2i", 0.3522, 0.0592, 0.6687], ["F", "2i", 0.0343, 0.0925, 0.1892], ["F", "2i", 0.085, 0.7836, 0.44], ["F", "2i", 0.1001, 0.3244, 0.9278], ["F", "2i", 0.404, 0.3128, 0.4318], ["F", "2i", 0.4227, 0.5728, 0.1954], ["F", "2i", 0.4831, 0.8116, 0.8877]]}}, "values": {"formation_energy_eV_per_atom": -2.931, "energy_above_hull_meV_per_atom": 65, "band_gap_eV": 0.83, "gap_is_direct": true, "least_direct_gap_eV": 0.83, "density_g_per_cm3": 3.79, "volume_Å3_per_atom": 11.89, "magnetic_order": "antiferromagnetic", "kind_of_order_is_decided_in_this_method": true, "net_moment_μB_per_formula_unit": 0.0, "dimensions_of_bonding": 3, "is_polar": false, "nearest_neighbours_Å": {"V–O": 1.67, "V–F": 1.92}, "neighbours": {"V1": "1 O at 1.90 Å and 5 F at 1.92 to 2.15 Å [VOF₅ octahedron, uneven bonds, angles 75 to 106°]", "V2": "2 O at 1.89 and 1.92 Å and 4 F (3 at 1.97 and 1 at 2.08 Å) [VO₂F₄ octahedron, angles 87 to 94°]", "V3": "2 O at 1.67 and 2.05 Å and 4 F (1 at 1.92, 2 at 1.94 and 1 at 2.04 Å) [VO₂F₄ octahedron, uneven bonds, angles 76 to 104°]", "O1": "3 V (1 at 1.89, 1 at 1.90 and 1 at 2.05 Å)", "O2": "2 V at 1.67 and 1.92 Å (149° apart)", "F1 and F6": "2 V at 1.92 to 1.96 Å (103 to 109° apart)", "F2, F3 and F5": "2 V at 1.92 to 1.97 Å (137 to 143° apart)", "F4": "3 V (1 at 2.04, 1 at 2.08 and 1 at 2.15 Å)"}, "shortest_distances_of_other_pairs_Å": {"V–V": 3.05}, "lowest_mixture_of_other_formulas": [{"formula": "V4OF11", "space_group": "C2", "share_of_atoms": 0.485, "formation_energy_eV_per_atom": -3.117, "structure_is_from": "the Materials Project"}, {"formula": "V3O5F", "space_group": "Pmn2_1", "share_of_atoms": 0.273, "formation_energy_eV_per_atom": -2.609, "structure_is_from": "the Materials Project"}, {"formula": "VF3", "space_group": "R-3c", "share_of_atoms": 0.242, "formation_energy_eV_per_atom": -3.192}], "energy_above_that_mixture_meV_per_atom": 65}, "notes_on_the_results": {"notes": ["Through its 1 O and 5 F, V1 shares edges with 2 V, and corners with 4 V (V–O/F–V 123 to 139°). Through its 2 O and 4 F, V2 shares corners with 8 V (V–O/F–V 123 to 149°). Through its 2 O and 4 F, V3 shares edges with 2 V, and corners with 4 V (V–O/F–V 129 to 149°).", "Another structure of this formula, one from Alexandria in space group P-1 too but with its atoms arranged differently, lies 40 meV per atom below the crystal. That structure has a formation energy of −2.972 eV per atom and 11.6 Å³ per atom, and is listed with 22 atoms in its primitive cell. On its own mesh of k-points, that structure's gap is 0.9 eV in r²SCAN+U (a full calculation may find another magnetic order, and a gap that differs by about 1 eV).", "Occupations of the d shells' natural orbitals, out of 1 for each spin, with U = 1 eV on V: V1, majority 0.99, 0.95, 0.26, 0.17, 0.13 and minority 0.20, 0.15, 0.10, 0.08, 0.07; V2, majority 0.99, 0.89, 0.26, 0.24, 0.16 and minority 0.22, 0.15, 0.11, 0.08, 0.06; V3, majority 0.99, 0.44, 0.33, 0.28, 0.19 and minority 0.29, 0.19, 0.18, 0.16, 0.07.", "The electrons with a U may settle in several states, and this is the lowest that a search found in this cell."]}, "run_times": {"relaxation_and_ground_state": ["The learned potential PET-OMat, first guess at the structure, which DFT may not use (22 atoms): 11 s on 4 vCPUs (AMD EPYC).", "r²SCAN+U single point, 55 runs (spin-polarised): from 10 s (22 atoms, 48 k-points, light settings) to 80 s (22 atoms, 160 k-points) on 16 vCPUs (AMD EPYC), summing to 19 min.", "r²SCAN+U single point (22 atoms, 48 k-points, light settings): 13 s on 4 vCPUs (AMD EPYC).", "r²SCAN+U search for the lowest filling of the orbitals (22 atoms, 12 k-points, spin-polarised, light settings): 2.5 min on 4 vCPUs (AMD EPYC).", "r²SCAN+U search for the lowest filling of the orbitals (44 atoms, 6 k-points, spin-polarised, light settings): 24 s on 16 vCPUs (AMD EPYC).", "r²SCAN+U relaxation, 6 runs (spin-polarised): from 47 s (22 atoms, 36 k-points, 9 steps) to 2.5 min (44 atoms, 3×3×3 k-mesh, 22 steps) on 16 vCPUs (AMD EPYC), summing to 8.5 min.", "r²SCAN+U single point with band energies, 2 runs (44 atoms, 80 k-points, spin-polarised): 57 s (bands at 29 k-points) and 2.2 min (bands at 171 k-points) on 16 vCPUs (AMD EPYC).", "Together these used 8.5 vCPU-hours."]}}